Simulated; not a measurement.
{"formula": "Ca2IrIn3", "space_group": "P6_3/mmc", "property": "Bader charges", "method": {"name": "r²SCAN, with Bader's analysis of the density", "program": "our DFT code", "known_error": "In our tests on over 100 crystals, our DFT code's and VASP's mean charges of an element differed by 0.01 e in the median, and by about 0.3 e at most, in perchlorates, where our DFT code's match a calculation with all the electrons."}, "notes": ["A Bader charge is not an oxidation state: in a salt it's usually smaller, and in an alloy it also counts how the atoms share the space.", "Our own script averages the atoms' charges, and gives any maximum of the density on a bond between two like atoms of a non-metal or metalloid to those atoms.", "Electrons between the atoms, as in an electride, count as an atom's unless the density has a maximum there.", "The values leave out spin–orbit coupling."], "values": {"mean_charges_e": {"Ca": 1.34, "Ir": -1.64, "In": -0.35}, "mean_basin_volumes_Å3": {"Ca": 14.9, "Ir": 30.4, "In": 26.0}}, "structure": {"cell": {"a": 5.911, "c": 9.146}, "sites": [["Ca", "4f", "1/3", "2/3", 0.0527], ["Ir", "2a", 0, 0, 0], ["In", "6h", 0.8362, 0.6724, 0.25]], "relaxed_in": "r²SCAN", "starting_structure": "a calculated one from the Alexandria database"}, "ground_state": {"method": "r²SCAN", "program": "our DFT code", "energy_above_hull_meV_per_atom": 41, "magnetic_order": "none"}, "run_times": {"this_property": ["Our DFT code, r²SCAN single point with Bader charges (12 atoms, 486 k-points): 34 s on 4 vCPUs (AMD EPYC)."]}}